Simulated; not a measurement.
{"material": "amorphous Hf₀.₈Mg₀.₂O₁.₈ on GaN", "family": "amorphous insulators on GaN and silicon carbide", "design": {"channel": "GaN", "host": "Hf", "guest": "Mg", "share": 0.2, "nitrogen": 0}, "what": "one cell of amorphous Hf₀.₈Mg₀.₂O₁.₈", "formula": "Hf28Mg7O63", "method": "Quenched from the melt with the learned potential PET-MAD, which also gave the vibrations, and relaxed with its cell in r²SCAN (our DFT code). The gap with vibrations is from one snapshot, so its difference from the gap at rest is noisy. A gap is at Γ. It passes over one filled level for every 20 anions, and up to as many empty ones that are spread over fewer than ten atoms. The optical permittivity is from r²SCAN in VASP.", "check_against_measurements": {"summary": "Barriers for holes were compared with 18 photoemission values from three groups, mostly of simple oxides on GaN. A change of insulator within one group's values was 0.63 eV off, against 1.03 eV for predicting no change, but among the metal oxides alone it was hardly better than predicting no change. Barriers for electrons failed the same check (1.6 eV off, no better than no change), and oxynitrides, the interface's own dipole and the other properties are unchecked.", "properties": {"barrier for holes": {"bar": "missed, with an error in a change of 0.63 eV, where 0.5 was allowed and predicting no change gives 1.03", "least_change_taken_as_resolved": "0.65 eV"}}, "failed": {"barrier for electrons": "an error in a change of 1.63 eV, against a bar of 0.50 and 1.60 for predicting no change"}}, "caveats": ["The hybrid's gaps of these glasses can miss those of real films by about 2 eV either way. Silica's is 9.9 eV against a measured 8.9 (Afanas'ev and Stesmans, 2000), and MgO's barriers on GaN are 2.3 eV for holes and 0.1 for electrons, against a measured 1.2 and 2.8 (Supardan and colleagues, 2019)."], "caution": "Some of these results are doubtful; see the notes after them.", "quench_ps": 13.8, "partly_crystallised": false, "density_g_cm3": 8.569, "optical_permittivity_zz": 4.044, "gap_ev": {"r2scan": 4.522, "hse06": 5.593, "dielectric_dependent_pbe0": 6.321, "dielectric_dependent_pbe0_with_vibrations": 5.755}, "cations": {"Hf": {"anions_around": 6.5, "median_bond_angstrom": 2.126}, "Mg": {"anions_around": 5.0, "median_bond_angstrom": 2.053}}, "largest_force_left_ev_angstrom": 0.045, "structure_from_learned_potential": {"lattice_angstrom": [[10.638, 0.0, 0.0], [0.0, 10.638, 0.0], [0.0, 0.0, 10.638]], "sites_fractional": [["Hf", 0.2728, 0.3997, 0.6872], ["O", 0.9771, 0.3442, 0.1198], ["O", 0.4454, 0.4864, 0.6387], ["O", 0.0108, 0.4754, 0.8615], ["Hf", 0.8257, 0.6441, 0.4854], ["Hf", 0.8045, 0.2064, 0.3941], ["Mg", 0.1831, 0.4119, 0.3781], ["Hf", 0.7057, 0.8193, 0.7985], ["O", 0.8096, 0.0259, 0.4711], ["O", 0.7861, 0.8988, 0.1675], ["O", 0.1749, 0.502, 0.5426], ["Hf", 0.4207, 0.6775, 0.7206], ["O", 0.2718, 0.0531, 0.732], ["O", 0.32, 0.0429, 0.4534], ["O", 0.5398, 0.8515, 0.6791], ["Hf", 0.1366, 0.6901, 0.514], ["Hf", 0.9294, 0.3479, 0.633], ["O", 0.1118, 0.2892, 0.6718], ["Hf", 0.2147, 0.134, 0.9128], ["Mg", 0.6914, 0.1693, 0.6875], ["O", 0.2729, 0.711, 0.0693], ["O", 0.047, 0.7413, 0.9142], ["O", 0.5517, 0.076, 0.5924], ["O", 0.5169, 0.3575, 0.4081], ["Mg", 0.6448, 0.4669, 0.6561], ["Hf", 0.8732, 0.4876, 0.1951], ["O", 0.7968, 0.674, 0.8982], ["O", 0.8957, 0.1089, 0.2618], ["Hf", 0.2391, 0.0949, 0.2681], ["Hf", 0.9023, 0.7666, 0.0572], ["Hf", 0.6721, 0.913, 0.5306], ["O", 0.0914, 0.9809, 0.9017], ["O", 0.4045, 0.1883, 0.2651], ["O", 0.3313, 0.4847, 0.3096], ["Hf", 0.3533, 0.8535, 0.4162], ["Hf", 0.9227, 0.058, 0.8301], ["O", 0.7764, 0.7716, 0.6305], ["Hf", 0.4115, 0.8603, 0.0404], ["O", 0.5499, 0.9174, 0.1462], ["O", 0.0546, 0.7271, 0.6802], ["Hf", 0.6484, 0.5676, 0.9692], ["O", 0.9685, 0.2299, 0.4956], ["O", 0.8316, 0.9076, 0.9291], ["O", 0.0441, 0.209, 0.9049], ["O", 0.852, 0.2444, 0.7718], ["Mg", 0.1686, 0.7851, 0.1987], ["Hf", 0.5704, 0.29, 0.2296], ["O", 0.1707, 0.1328, 0.1017], ["O", 0.5339, 0.8854, 0.4077], ["O", 0.749, 0.3487, 0.2684], ["O", 0.0352, 0.0182, 0.6709], ["O", 0.5013, 0.654, 0.2841], ["Hf", 0.4725, 0.5426, 0.4348], ["O", 0.5912, 0.6472, 0.7931], ["Hf", 0.9078, 0.3363, 0.9431], ["Hf", 0.1506, 0.8735, 0.7551], ["O", 0.5912, 0.1841, 0.0694], ["O", 0.3303, 0.2585, 0.5747], ["O", 0.7596, 0.9994, 0.7256], ["O", 0.9837, 0.7582, 0.4343], ["O", 0.6102, 0.4143, 0.8429], ["O", 0.3958, 0.6918, 0.5328], ["O", 0.0099, 0.6058, 0.1122], ["O", 0.2318, 0.8472, 0.5758], ["O", 0.0924, 0.0058, 0.3885], ["Hf", 0.145, 0.1317, 0.5442], ["O", 0.7424, 0.305, 0.5678], ["Hf", 0.4545, 0.0022, 0.7686], ["Hf", 0.1478, 0.5804, 0.9624], ["O", 0.3255, 0.2937, 0.857], ["Hf", 0.4595, 0.1779, 0.4602], ["O", 0.9209, 0.5153, 0.376], ["Hf", 0.9198, 0.9276, 0.3337], ["O", 0.0144, 0.8651, 0.175], ["O", 0.1737, 0.2356, 0.3764], ["O", 0.5177, 0.4286, 0.0873], ["Hf", 0.6902, 0.0104, 0.05], ["O", 0.8616, 0.5263, 0.6451], ["O", 0.2721, 0.5702, 0.8001], ["Mg", 0.6361, 0.7844, 0.2492], ["O", 0.5778, 0.9163, 0.9122], ["O", 0.3089, 0.9135, 0.2201], ["O", 0.8377, 0.14, 0.9964], ["O", 0.6269, 0.1495, 0.3506], ["O", 0.6525, 0.568, 0.4943], ["O", 0.5067, 0.6802, 0.0305], ["O", 0.2294, 0.7197, 0.352], ["Hf", 0.504, 0.2908, 0.9295], ["O", 0.7582, 0.7985, 0.3896], ["O", 0.3385, 0.8246, 0.8254], ["Hf", 0.3847, 0.5634, 0.1464], ["O", 0.3727, 0.0333, 0.9597], ["O", 0.5575, 0.1578, 0.815], ["Mg", 0.9882, 0.1572, 0.1171], ["O", 0.7609, 0.6465, 0.1433], ["O", 0.2512, 0.465, 0.0606], ["Mg", 0.9389, 0.6322, 0.7816], ["O", 0.7738, 0.436, 0.026]]}, "structure_after_r2scan": {"lattice_angstrom": [[10.556, -0.345, 0.242], [-0.345, 10.631, -0.097], [0.242, -0.097, 10.682]], "sites_fractional": [["Hf", 0.2711, 0.3806, 0.699], ["O", 0.9761, 0.3633, 0.1061], ["O", 0.4363, 0.4825, 0.6359], ["O", 0.013, 0.4747, 0.8489], ["Hf", 0.8228, 0.6558, 0.4842], ["Hf", 0.8128, 0.2198, 0.3865], ["Mg", 0.1578, 0.386, 0.397], ["Hf", 0.7035, 0.8193, 0.7972], ["O", 0.8159, 0.0445, 0.4744], ["O", 0.786, 0.9077, 0.1592], ["O", 0.138, 0.4896, 0.5621], ["Hf", 0.4175, 0.6705, 0.7192], ["O", 0.2749, 0.0436, 0.7372], ["O", 0.3366, 0.0289, 0.45], ["O", 0.539, 0.8473, 0.6783], ["Hf", 0.1329, 0.6839, 0.5168], ["Hf", 0.9502, 0.3677, 0.6172], ["O", 0.1131, 0.2643, 0.6566], ["Hf", 0.2133, 0.1279, 0.9267], ["Mg", 0.7012, 0.1706, 0.6847], ["O", 0.2682, 0.7049, 0.0748], ["O", 0.0547, 0.7419, 0.9105], ["O", 0.5579, 0.0734, 0.5902], ["O", 0.5183, 0.3585, 0.4028], ["Mg", 0.6525, 0.4613, 0.6459], ["Hf", 0.867, 0.5005, 0.1837], ["O", 0.7945, 0.6803, 0.8938], ["O", 0.9167, 0.1163, 0.2648], ["Hf", 0.2414, 0.0864, 0.2734], ["Hf", 0.9021, 0.7822, 0.053], ["Hf", 0.675, 0.9191, 0.5324], ["O", 0.0814, 0.9822, 0.906], ["O", 0.4123, 0.1783, 0.2633], ["O", 0.3161, 0.4706, 0.3205], ["Hf", 0.3583, 0.8404, 0.4089], ["Hf", 0.9263, 0.0639, 0.8222], ["O", 0.7741, 0.7837, 0.6271], ["Hf", 0.4079, 0.8566, 0.0472], ["O", 0.5463, 0.9178, 0.1506], ["O", 0.0466, 0.7257, 0.68], ["Hf", 0.6427, 0.5705, 0.9695], ["O", 0.9761, 0.3165, 0.4429], ["O", 0.8303, 0.9122, 0.9234], ["O", 0.0528, 0.2152, 0.9085], ["O", 0.8664, 0.246, 0.7604], ["Mg", 0.1468, 0.7619, 0.2066], ["Hf", 0.5735, 0.2886, 0.2232], ["O", 0.1744, 0.1417, 0.1136], ["O", 0.5415, 0.8785, 0.4099], ["O", 0.7548, 0.3482, 0.2575], ["O", 0.0377, 0.0042, 0.6751], ["O", 0.492, 0.6558, 0.2917], ["Hf", 0.4638, 0.5363, 0.4372], ["O", 0.5819, 0.6504, 0.8007], ["Hf", 0.9025, 0.3348, 0.9354], ["Hf", 0.148, 0.8643, 0.7652], ["O", 0.5928, 0.1848, 0.0618], ["O", 0.3514, 0.2428, 0.5978], ["O", 0.7576, 0.0045, 0.7283], ["O", 0.9916, 0.7657, 0.4391], ["O", 0.6072, 0.4172, 0.8368], ["O", 0.3744, 0.6813, 0.535], ["O", 0.011, 0.6254, 0.1122], ["O", 0.23, 0.8492, 0.5713], ["O", 0.0984, 0.0025, 0.4016], ["Hf", 0.1788, 0.1002, 0.5624], ["O", 0.7519, 0.3054, 0.5643], ["Hf", 0.4562, 0.9958, 0.7708], ["Hf", 0.1474, 0.5779, 0.965], ["O", 0.3266, 0.2891, 0.8618], ["Hf", 0.4693, 0.1744, 0.4597], ["O", 0.9019, 0.5424, 0.3583], ["Hf", 0.9278, 0.9373, 0.3389], ["O", 0.0168, 0.8717, 0.1786], ["O", 0.2047, 0.2175, 0.4067], ["O", 0.5103, 0.426, 0.0915], ["Hf", 0.689, 0.0126, 0.0472], ["O", 0.8563, 0.5317, 0.6401], ["O", 0.2709, 0.5592, 0.8048], ["Mg", 0.6371, 0.7904, 0.2509], ["O", 0.5733, 0.9162, 0.9131], ["O", 0.303, 0.906, 0.2236], ["O", 0.8377, 0.1467, 0.9959], ["O", 0.632, 0.1529, 0.3442], ["O", 0.6427, 0.5775, 0.4984], ["O", 0.5024, 0.6766, 0.0403], ["O", 0.2265, 0.7021, 0.3478], ["Hf", 0.5055, 0.2882, 0.9293], ["O", 0.7668, 0.8088, 0.3866], ["O", 0.3316, 0.8161, 0.8218], ["Hf", 0.3717, 0.5571, 0.1572], ["O", 0.3662, 0.0241, 0.963], ["O", 0.5588, 0.1575, 0.8131], ["Mg", 0.9942, 0.1789, 0.1129], ["O", 0.7571, 0.6538, 0.1354], ["O", 0.2405, 0.4623, 0.0605], ["Mg", 0.9362, 0.6253, 0.7858], ["O", 0.7702, 0.4405, 0.0138]]}, "notes_on_the_results": {"known_limit": "Against 12 measured cases on GaN and SiC, ten of this method's conduction edges were within about 0.8 eV, as often high as low. MgO's was about 3 eV too low, and that of an oxide of Al and Ti 1.5 eV too high. So a change in the barrier for electrons between insulators was no better than predicting none. "}, "run_times": ["r²SCAN and HSE06 on the channel's crystal in our DFT code (4 atoms): 11 s on 16 vCPUs (Intel Xeon).", "melt, quench and vibrations of the glass with PET-MAD, 6 runs (98 atoms): 1,162 to 2,651 s each on 4 vCPUs (AMD EPYC, Intel Xeon).", "r²SCAN relaxation of the glass in our DFT code, 6 runs (98 atoms): 187 to 298 s each on 16 vCPUs (AMD EPYC).", "levels of the glass in our DFT code, once with HSE06 and twice with dielectric-dependent PBE0, 6 runs (98 atoms): 358 to 426 s each on 16 vCPUs (AMD EPYC).", "melt and quench of the insulator on the channel with PET-MAD, 10 runs (289 atoms): 646 to 2,012 s each on 16 vCPUs (AMD EPYC, Intel Xeon).", "r²SCAN relaxation of the stack in our DFT code, 10 runs (379 atoms): 439 to 943 s each on 16 vCPUs (AMD EPYC, Intel Xeon)."]}